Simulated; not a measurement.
{"formula": "V6O13", "space_group": "Fmmm", "property": "Bader charges", "method": {"name": "r²SCAN+U (U = 1 eV on V), with Bader's analysis of the density", "program": "our DFT code", "known_error": "In our tests on over 100 crystals, our DFT code's and VASP's mean charges of an element differed by 0.01 e in the median, and by about 0.3 e at most, in perchlorates, where our DFT code's match a calculation with all the electrons."}, "notes": ["Sites are numbered by element in the order of the structure's list, and are given only where an element's atoms differ by 0.05 e or more.", "A Bader charge is not an oxidation state: in a salt it's usually smaller, and in an alloy it also counts how the atoms share the space.", "Our own script averages the atoms' charges, and gives any maximum of the density on a bond between two like atoms of a non-metal or metalloid to those atoms.", "Electrons between the atoms, as in an electride, count as an atom's unless the density has a maximum there.", "The remaining notes are on the crystal's structure and ground state.", "A real form can lie above another if it is made at high pressure or temperature. DFT can also misrank two forms, as r²SCAN puts rutile above anatase, and hcp Co above bcc.", "r²SCAN+U can choose the wrong magnetic order, or give one to a crystal that really has none.", "A U can give moments to a compound with one d electron that really has none, as it does the metal SrVO₃, and VO₂, whose ions really pair."], "caution": "The crystal's structure or ground state is in some doubt; see the notes after the results.", "structure": {"cell": {"a": 3.681, "b": 11.822, "c": 19.855}, "sites": [["V", "8h", 0, 0.1485, 0], ["V", "16m", 0, 0.1472, 0.1819], ["O", "4a", 0, 0, 0], ["O", "8h", 0, 0.3209, 0], ["O", "8i", 0, 0, 0.1973], ["O", "16m", 0, 0.1517, 0.0993], ["O", "16m", 0, 0.1769, 0.2983]], "relaxed_in": "r²SCAN+U (U = 1 eV on V)", "starting_structure": "a calculated one from the Materials Project"}, "values": {"mean_charges_e": {"V": 2.26, "O": -1.04}, "charges_of_unlike_sites_e": {"O1": -0.95, "O2": -1.09, "O3": -0.97, "O4": -0.92, "O5": -1.2}, "mean_basin_volumes_Å3": {"V": 6.9, "O": 13.2}}, "ground_state": {"method": "r²SCAN+U", "program": "our DFT code", "energy_above_hull_meV_per_atom": 14, "magnetic_order": "antiferromagnetic", "kind_of_order_is_decided_in_this_method": false}, "notes_on_the_results": {"notes": ["The remaining notes are on the crystal's structure and ground state.", "The crystal lies 14 meV per atom above another structure of this formula, a measured one (COD 1542187) in space group C2/m.", "The magnetic order is undecided, since the lowest states are too close to rank with confidence.", "The crystal comes out as a metal with its U, which suits insulators: a U favours moments, and an order of charges or orbitals that would open a gap can be missed."]}, "run_times": {"this_property": ["Our DFT code, r²SCAN+U single point with Bader charges (38 atoms, 216 k-points, spin-polarised): 75 s on 16 vCPUs (AMD EPYC)."]}}